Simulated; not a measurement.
{"formula": "Sb2S3", "space_group": "C2/m", "property": "point defect", "of": {"defect": "O on S's site", "site": ["S", "4i", 0.2925, 0, 0.3682]}, "method": {"name": "r²SCAN+rVV10 supercell at one k-point, searched from several starting structures in PBEsol, corrected for its size, and set against HSE06's band edges", "program": "VASP 6.6.1, with our DFT code for the band edges and the permittivity, and pydefect 0.10.1 for the correction"}, "notes": ["Charges from +2 to −2 were calculated, in a supercell of 50 atoms whose images lie 11.2 Å apart. There, at one mean-value k-point, away from Γ, VASP relaxed 20 defect structures with PBEsol, and then, with r²SCAN+rVV10, the best at each charge that the defect held. A relaxation stops, often at its first step in the second functional, once it is predicted to gain under 4 meV more in the first or 8 meV in the second, and that gain is counted. One that runs out of steps may have up to 50 meV left. The size correction (after Kumagai and Oba) uses a static permittivity of 9 to 70 by axis. Of three sites it is on the one that is lowest at a charge of 0, by 0.05 and 0.07 eV in PBEsol. Its other charges were started only there, and on another site its levels may differ.", "O₂ is taken as no richer than at 1000 K and 1 bar, and all else is at 0 K.", "An electron that might trap itself beside it wasn't sought. Only the nearest neighbours are listed, so longer bonds may be left out.", "The remaining notes are on the crystal's structure and ground state.", "The gap in r²SCAN+rVV10 is typically 20 to 30% too narrow, by our tests."], "caution": "Some of these results are doubtful; see the notes after them.", "structure": {"cell": {"a": 13.762, "b": 3.805, "c": 11.176, "beta": 80.95}, "sites": [["Sb", "4i", 0.1284, 0, 0.4894], ["Sb", "4i", 0.2847, 0, 0.8319], ["S", "4i", 0.1342, 0, 1.0729], ["S", "4i", 0.2925, 0, 0.3682], ["S", "4i", 0.4263, 0, 0.6556]], "relaxed_in": "r²SCAN+rVV10", "starting_structure": "a guess, made by putting other elements into a known structure and scaling its cell"}, "values": {"host_band_gap_eV": 1.61, "stable_charges": [0, -2], "further_charges_may_be_stable": true, "transition_levels": [{"charges": "0/-2", "above_valence_band_eV": 1.32, "below_conduction_band_eV": 0.29}], "formation_energy_with_fermi_level_at_valence_band_top_eV": {"+2": 1.29, "0": 0.68, "-2": 3.32}, "formation_energy_with_fermi_level_in_mid_gap_eV": 0.68, "growth_for_these_energies": {"favours_the_defect": "most", "chemical_potentials_from_elements_at_0_K_eV": {"O": -2.37, "S": -0.21}, "in_equilibrium_with": ["solid Sb₂OS₂ from the Materials Project"]}}, "ground_state": {"method": "r²SCAN+rVV10", "program": "our DFT code", "energy_above_hull_meV_per_atom": 50, "magnetic_order": "none"}, "notes_on_the_results": {"notes": ["Aligned by the mean electrostatic potential, HSE06's valence-band top lies 0.23 eV below r²SCAN+rVV10's, and its conduction-band bottom 0.16 eV above r²SCAN+rVV10's, whose gap is 1.21 eV with the supercell's settings. These values leave out spin–orbit coupling, which narrows the ground state's gap by 0.04 eV. Unless it is said below, a deep level stays put while those edges move, so its depth changes by that edge's shift.", "The level (0/−2) is where those two charges cross, but the charge −1 may be stable between them, since its hole might trap itself in so polar a crystal, and no distortion that would trap it was calculated. The charge of 0 may not be stable at all, since the state at a charge of −1 may lie lower. No positive state was found to be stable in the gap (though the crossing (+2/0) lies only 0.30 eV inside the valence band).", "At a charge of 0, it has 3 Sb at 2.03 to 2.32 Å, where S had 3 Sb at 2.44 to 2.81 Å, and lies 0.8 Å off the site. At a charge of −2, it has 3 Sb at 2.01 to 2.33 Å, where S had 3 Sb at 2.44 to 2.81 Å, and lies 1.0 Å off the site.", "At a charge of +2 it or the atoms near it can rearrange, but the best such structure that was found misses being stable by 0.60 eV where it comes nearest: it has 1 S at 1.70 Å and 3 Sb at 2.10 to 2.92 Å, where S had 3 Sb at 2.44 to 2.81 Å, and lies 1.5 Å off the site.", "These further numbers aren't settled. With a calculated band mass of 0.84 free-electron masses, a hydrogen-like model would bind the hole at a charge of −1 by roughly 0.039 eV.", "With the Fermi level at the valence-band top, the formation energy is 2.68 eV at a charge of +1. By these runs that charge is never stable, and in a larger cell the defect may not keep it.", "The remaining notes are on the crystal's structure and ground state.", "The crystal's relaxation moved far from the starting structure.", "Started from a learned potential's guess instead, DFT relaxes the crystal into another form, with space group C2/m and 26.08 Å³ per atom, which is 12 meV per atom lower.", "The crystal lies 50 meV per atom above another structure of this formula, one from the Materials Project in space group Pnma."], "on_the_method": {"known_error": "This sort of defect wasn't checked systematically, but donors' levels deeper than 0.1 eV were 0.4 eV from measured ones on average, and anion vacancies' 0.6 eV; formation energies were 0.5 eV off for Schottky and Frenkel pairs, nearly all in halides, and a like calculation of neutral oxygen vacancies was 0.8 eV off."}}, "run_times": {"this_property": ["Our DFT code, r²SCAN single point, 2 runs (10 atoms): 7 s (36 k-points) and 14 s (144 k-points) on 4 vCPUs (AMD EPYC).", "Our DFT code, r²SCAN single point with band energies (10 atoms, 36 k-points, bands at 98 k-points): 6 s on 16 vCPUs (AMD EPYC).", "Our DFT code, r²SCAN single point with band energies, 2 runs (10 atoms, 36 k-points): 9 s (bands at 15 k-points) and 12 s (bands at 31 k-points) on 4 vCPUs (AMD EPYC).", "Our DFT code, HSE06 single point with band energies (10 atoms, 60 k-points, bands at 3 k-points): 2.5 min on 16 vCPUs (AMD EPYC).", "Our DFT code, r²SCAN single point with band energies (10 atoms, 96 k-points, bands at 4 k-points): 12 s on 4 vCPUs (Intel Xeon).", "Our DFT code, r²SCAN DFPT Γ-point phonons, permittivity and Born charges with their ground state (10 atoms, 96 k-points, further k-points of its own for the field's response): 47 s on 16 vCPUs (AMD EPYC).", "Our DFT code, r²SCAN DFPT Γ-point phonons with their ground state (10 atoms, 405 k-points): 82 s on 16 vCPUs (AMD EPYC).", "pydefect, finite-size charge corrections, 20 runs: 2 to 6 s each on 4 vCPUs (AMD EPYC), summing to 58 s.", "Its runs, timed or not, include those on the perfect crystal, and any on an element, but not those behind its hull of competing phases."]}}